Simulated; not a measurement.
{"material": "amorphous SiO₂/largely crystalline HfO₂ with an oxide layer of 75% Dy and 25% Na", "family": "dipole layers between amorphous silica and largely crystalline hafnia", "design": {"dopant": "Na", "codopant": "Dy", "share": 75}, "added_cations_1e14_per_cm2": {"Dy": 5.44, "Na": 1.81}, "method": "Learned potentials made this structure. NEP89 quenched the two films, and PET-MAD relaxed them, and then, with every mass set to 25 u, melted the middle of the stack at 5000 K, held it at 3200 K for 4.5 ps, cooled it to 1400 K in 9 ps and then to 100 K, and relaxed it. r²SCAN in our DFT code at 500 eV (PAW, Γ point, dipole correction) then relaxed it for up to 12 steps, towards 0.12 eV/Å. Atoms tagged 0 stayed where the potentials put them, and those tagged 2 moved as one body. The undoped stacks' and crystalline oxides' values were calculated beforehand in our DFT code, with the same PAW files. A threshold shift is the vacuum step of a blank, which is the same stack with a layer of HfO₂, less this stack's. The learned potential is poor for open 4f shells, so it melted Y in place of Dy, and only the DFT relaxation tells the two apart. There Dy is trivalent, with its 4f electrons held in the core, so their levels are left out of the gap.", "check_against_measurements": "This method missed its check: for six elements, differences between mean shifts were 0.32 V off, where 0.25 was allowed and predicting no change gives 0.44. That supports a large change's direction, and not its size. The other quantities are unchecked. Measured with Dy alone, in other stacks: about −0.25 V from a 1 nm cap, of which an unknown share reached the interface (Van Elshocht et al., Journal of Vacuum Science and Technology B 27, 209, 2009). No measured shift was compared for Na.", "limits": "There is no silicon channel, gate metal or fixed charge, and the layer was put at the interface by hand. The potentials have no explicit long-range electrostatics. PET-MAD's energies favour large dipoles more than r²SCAN's do, so it probably exaggerates differences between layers. The slab's free faces can set its gap. The melt's height is fixed by an assumed volume for each oxide, which the added thickness mostly repeats.", "note": "This is one small glass. Its step scatters from glass to glass by 0.6 to 1.2 V, depending on the layer, so only the mean of many is a prediction. A state's shares are as our DFT code divides it among the atoms, and another division would give other shares.", "caution": "Some of these results are doubtful; see the notes after them.", "zero_of_the_shifts": "The blank only adds HfO₂ to HfO₂, which should shift nothing, yet its vacuum step lies 0.26 ± 0.05 V from that of the stack with no layer, for an unknown cause. So the zero of these shifts is unsure by about that much, and those from the blank were mostly more negative than the measured ones.", "threshold_shift_of_all_cells_V": {"mean": -0.84, "standard_error": 0.089, "cells": 127, "mean_from_the_stack_with_no_layer": -0.579}, "r2SCAN": {"vacuum_step_hafnia_less_silica_eV": -1.637, "slab_gap_eV": 4.203, "highest_filled_state_shares": {"Si": 0.02, "O": 0.94, "Hf": 0.02, "Na": 0.0, "Dy": 0.01}, "lowest_empty_state_shares": {"Si": 0.0, "O": 0.4, "Hf": 0.6, "Na": 0.0, "Dy": 0.0}, "threshold_shift_V": -0.295, "largest_force_left_eV_per_angstrom": 0.169, "dopants": {"Dy": {"effective_coordination_number": 5.48, "oxygen_bond_angstrom": 2.266, "share_of_its_oxygens_on_Si": 0.53, "share_of_its_oxygens_on_Hf": 0.67}, "Na": {"effective_coordination_number": 3.48, "oxygen_bond_angstrom": 2.399, "share_of_its_oxygens_on_Si": 1.0, "share_of_its_oxygens_on_Hf": 0.12}}, "Si_O_Si_bridges": 39, "oxygens_on_one_Si": 18, "O_O_bonds": 0}, "structure_from_the_learned_potentials": {"cell_angstrom": [10.5, 10.5, 29.0], "elements": "Si O O O O Si Si O O O Si O Si O O Si Si O Si Si O O O O O O O Si O O Si O O O O O O O Si O Si Si O O Si O Si O O O O Si O O O O Si O O O Si O O Si O O Si O O Si Si Si O Hf Hf O O O O O O O O Hf O Hf O O O O O Hf O Hf O Hf O O O O O Hf Hf O O Hf Hf O O O O O Hf Hf O O O O Hf Hf O O O O Hf Hf O O O O Hf Hf O O Hf Hf O Hf Hf O O O Hf O O O O Na O Dy Dy Na Dy O Dy O O O Dy O Dy O", "tags": "000001011011011100101010101100101100001101100101011011011110000110100100221222121111112221212121122121112212111222111122122112111222222112212211111111111111111111", "positions_angstrom": [[2.89, 8.423, 5.979], [7.888, 6.806, 6.327], [8.286, 2.009, 7.306], [9.665, 8.575, 5.831], [4.387, 8.602, 5.404], [0.65, 10.058, 15.567], [6.776, 9.222, 8.861], [2.972, 3.215, 10.931], [7.023, 4.605, 15.244], [8.072, 8.752, 7.997], [2.685, 1.201, 14.416], [0.296, 3.305, 10.569], [1.938, 3.24, 7.046], [6.728, 0.174, 9.686], [9.404, 7.011, 13.471], [7.546, 4.861, 9.303], [1.843, 8.073, 8.52], [3.144, 2.26, 6.567], [8.978, 7.751, 12.065], [1.388, 6.0, 6.521], [3.963, 0.676, 10.518], [4.971, 0.527, 5.814], [1.716, 7.18, 12.831], [1.742, 9.541, 5.622], [7.675, 4.347, 10.809], [8.966, 5.626, 8.516], [10.265, 7.541, 11.083], [7.002, 2.975, 15.036], [0.643, 9.047, 7.979], [0.4, 2.81, 6.742], [10.492, 1.671, 10.401], [2.182, 4.626, 6.283], [6.528, 6.105, 9.18], [8.331, 9.166, 12.474], [7.006, 9.18, 5.569], [5.868, 2.868, 6.258], [1.496, 6.551, 8.052], [10.315, 5.756, 6.224], [1.327, 7.08, 11.271], [6.165, 8.385, 10.098], [8.16, 8.385, 6.402], [5.389, 1.163, 9.819], [5.93, 2.11, 11.002], [10.125, 0.452, 6.351], [8.85, 5.644, 6.892], [1.415, 1.016, 10.894], [0.329, 9.528, 6.441], [2.089, 8.014, 10.125], [4.987, 1.571, 8.318], [8.388, 2.316, 15.479], [1.686, 6.03, 15.845], [9.874, 1.693, 7.323], [9.259, 1.331, 11.316], [9.819, 9.32, 15.044], [2.157, 7.042, 5.544], [7.823, 6.874, 11.356], [6.378, 6.872, 10.606], [1.564, 5.509, 10.713], [3.075, 1.697, 12.913], [5.635, 9.435, 7.734], [4.702, 1.822, 6.725], [6.578, 3.609, 8.62], [3.113, 8.473, 7.596], [5.856, 5.681, 14.891], [3.827, 0.184, 14.869], [1.97, 3.516, 8.631], [1.725, 3.994, 10.164], [10.328, 1.296, 8.808], [8.047, 4.34, 6.428], [2.866, 1.586, 11.309], [7.188, 3.207, 7.15], [5.518, 9.542, 6.12], [3.712, 2.024, 21.768], [0.212, 0.554, 23.162], [0.371, 7.281, 14.925], [7.208, 2.023, 21.773], [5.457, 4.511, 23.538], [5.463, 6.952, 23.589], [5.5, 8.711, 19.801], [5.464, 9.761, 23.535], [0.548, 0.582, 16.85], [7.242, 3.312, 17.984], [8.918, 8.576, 19.992], [3.761, 10.061, 19.403], [3.828, 8.855, 17.821], [0.252, 4.293, 19.462], [0.209, 4.552, 21.581], [0.206, 7.275, 21.776], [0.217, 9.803, 21.577], [9.063, 0.484, 19.145], [1.964, 9.758, 23.532], [5.51, 7.606, 17.773], [3.709, 4.552, 21.583], [3.489, 4.727, 19.477], [0.21, 2.026, 21.775], [7.418, 4.606, 19.451], [5.839, 8.707, 16.047], [3.71, 7.273, 21.779], [8.958, 4.511, 23.537], [9.274, 5.662, 19.162], [7.214, 7.271, 21.77], [2.045, 1.917, 17.663], [8.864, 7.352, 18.158], [2.059, 8.678, 19.928], [1.964, 1.7, 23.585], [3.713, 0.554, 23.16], [5.478, 2.253, 18.177], [8.956, 6.956, 23.596], [6.405, 6.912, 14.057], [6.824, 2.746, 13.416], [8.974, 3.288, 19.973], [3.716, 9.798, 21.578], [7.21, 5.805, 23.165], [8.958, 3.141, 22.064], [4.086, 6.381, 18.656], [5.683, 2.377, 15.888], [4.691, 4.849, 14.017], [1.661, 5.66, 19.052], [7.209, 0.556, 23.164], [8.96, 8.391, 22.061], [6.774, 0.694, 17.575], [1.958, 4.508, 23.537], [8.964, 9.764, 23.529], [6.94, 6.261, 18.448], [0.211, 9.818, 19.486], [1.959, 8.389, 22.061], [0.132, 8.391, 18.116], [1.85, 0.607, 19.194], [5.246, 6.164, 11.467], [5.458, 1.704, 23.591], [5.459, 3.143, 22.063], [5.463, 8.389, 22.062], [1.954, 6.95, 23.591], [7.211, 9.801, 21.58], [0.205, 5.804, 23.167], [7.192, 10.056, 19.404], [2.015, 3.259, 19.957], [1.961, 3.142, 22.061], [3.707, 5.803, 23.168], [0.379, 3.116, 17.816], [8.958, 1.704, 23.59], [7.211, 4.549, 21.582], [5.541, 0.152, 15.82], [3.92, 0.963, 17.666], [5.474, 0.845, 19.716], [1.568, 8.708, 15.824], [4.994, 6.071, 16.238], [9.502, 4.756, 11.923], [2.49, 2.419, 15.522], [8.952, 1.94, 17.47], [2.137, 7.475, 17.855], [4.068, 7.24, 13.09], [7.743, 8.497, 14.708], [7.391, 8.691, 17.93], [5.731, 4.043, 11.998], [9.305, 7.0, 16.206], [6.796, 0.011, 14.32], [5.416, 3.7, 19.801], [7.468, 0.81, 12.293], [1.267, 0.428, 14.34], [3.292, 4.555, 15.747], [3.573, 3.549, 17.779]]}, "structure_after_r2SCAN": {"cell_angstrom": [10.5, 10.5, 29.0], "elements": "Si O O O O Si Si O O O Si O Si O O Si Si O Si Si O O O O O O O Si O O Si O O O O O O O Si O Si Si O O Si O Si O O O O Si O O O O Si O O O Si O O Si O O Si O O Si Si Si O Hf Hf O O O O O O O O Hf O Hf O O O O O Hf O Hf O Hf O O O O O Hf Hf O O Hf Hf O O O O O Hf Hf O O O O Hf Hf O O O O Hf Hf O O O O Hf Hf O O Hf Hf O Hf Hf O O O Hf O O O O Na O Dy Dy Na Dy O Dy O O O Dy O Dy O", "tags": "000001011011011100101010101100101100001101100101011011011110000110100100221222121111112221212121122121112212111222111122122112111222222112212211111111111111111111", "positions_angstrom": [[2.89, 8.423, 5.979], [7.888, 6.806, 6.327], [8.286, 2.009, 7.306], [9.665, 8.575, 5.831], [4.387, 8.602, 5.404], [1.085, 9.827, 15.426], [6.776, 9.222, 8.861], [3.12, 3.119, 10.831], [7.371, 4.442, 15.071], [8.072, 8.752, 7.997], [3.017, 1.025, 14.263], [0.436, 3.276, 10.637], [1.938, 3.24, 7.046], [6.804, 0.172, 9.649], [9.618, 6.936, 13.27], [7.586, 4.874, 9.279], [1.843, 8.073, 8.52], [3.144, 2.26, 6.567], [9.142, 7.599, 11.851], [1.388, 6.0, 6.521], [4.032, 0.522, 10.441], [4.971, 0.527, 5.814], [1.845, 7.146, 12.721], [1.742, 9.541, 5.622], [7.768, 4.331, 10.765], [8.966, 5.626, 8.516], [10.407, 7.367, 10.861], [7.413, 2.82, 14.791], [0.643, 9.047, 7.979], [0.4, 2.81, 6.742], [10.604, 1.662, 10.381], [2.182, 4.626, 6.283], [6.514, 6.08, 9.133], [8.592, 9.071, 12.258], [7.006, 9.18, 5.569], [5.868, 2.868, 6.258], [1.496, 6.551, 8.052], [10.315, 5.756, 6.224], [1.461, 6.994, 11.159], [6.138, 8.394, 10.088], [8.16, 8.385, 6.402], [5.424, 1.107, 9.777], [5.949, 2.025, 10.968], [10.125, 0.452, 6.351], [8.85, 5.644, 6.892], [1.514, 0.957, 10.826], [0.329, 9.528, 6.441], [2.203, 8.016, 10.094], [4.987, 1.571, 8.318], [8.842, 2.204, 15.162], [2.098, 5.85, 15.51], [9.874, 1.693, 7.323], [9.388, 1.389, 11.347], [10.213, 9.131, 14.958], [2.157, 7.042, 5.544], [7.887, 6.866, 11.171], [6.393, 6.866, 10.552], [1.854, 5.464, 10.673], [3.289, 1.64, 12.792], [5.635, 9.435, 7.734], [4.702, 1.822, 6.725], [6.578, 3.609, 8.62], [3.113, 8.473, 7.596], [6.219, 5.522, 14.693], [4.181, -0.018, 14.581], [1.97, 3.516, 8.631], [1.85, 3.95, 10.168], [10.328, 1.296, 8.808], [8.047, 4.34, 6.428], [2.985, 1.501, 11.213], [7.188, 3.207, 7.15], [5.518, 9.542, 6.12], [4.293, 1.792, 21.387], [0.792, 0.322, 22.78], [0.75, 7.111, 14.602], [7.788, 1.792, 21.391], [6.037, 4.279, 23.157], [6.043, 6.72, 23.208], [6.071, 8.488, 19.444], [6.044, 9.529, 23.153], [1.073, 0.26, 16.789], [7.793, 3.099, 17.641], [9.49, 8.365, 19.616], [4.306, 9.846, 19.073], [4.36, 8.686, 17.47], [0.794, 4.107, 19.084], [0.789, 4.32, 21.2], [0.787, 7.043, 21.394], [0.798, 9.571, 21.196], [9.595, 0.285, 18.828], [2.545, 9.526, 23.151], [6.044, 7.412, 17.496], [4.29, 4.32, 21.201], [4.068, 4.554, 19.133], [0.79, 1.794, 21.394], [7.984, 4.396, 19.092], [6.266, 8.516, 15.767], [4.291, 7.041, 21.397], [9.538, 4.279, 23.155], [9.82, 5.45, 18.825], [7.795, 7.039, 21.388], [2.596, 1.782, 17.551], [9.388, 7.131, 17.801], [2.61, 8.437, 19.543], [2.545, 1.468, 23.203], [4.293, 0.322, 22.778], [6.034, 2.06, 17.868], [9.536, 6.724, 23.215], [6.765, 6.741, 13.856], [7.201, 2.68, 13.168], [9.546, 3.061, 19.587], [4.297, 9.566, 21.196], [7.791, 5.573, 22.784], [9.539, 2.909, 21.682], [4.646, 6.25, 18.472], [6.131, 2.16, 15.635], [5.04, 4.663, 13.859], [2.242, 5.403, 18.593], [7.79, 0.324, 22.782], [9.54, 8.159, 21.679], [7.302, 0.48, 17.248], [2.538, 4.276, 23.156], [9.544, 9.532, 23.148], [7.48, 6.046, 18.108], [0.765, 9.609, 19.073], [2.54, 8.157, 21.679], [0.684, 8.132, 17.759], [2.444, 0.403, 19.007], [5.291, 6.14, 11.431], [6.038, 1.472, 23.21], [6.04, 2.911, 21.682], [6.044, 8.157, 21.681], [2.534, 6.718, 23.209], [7.791, 9.569, 21.199], [0.786, 5.572, 22.785], [7.762, 9.852, 19.035], [2.572, 3.011, 19.534], [2.541, 2.91, 21.68], [4.288, 5.571, 22.787], [0.893, 2.93, 17.45], [9.538, 1.472, 23.209], [7.792, 4.317, 21.2], [5.868, -0.062, 15.615], [4.443, 0.771, 17.376], [6.035, 0.633, 19.397], [2.047, 8.494, 15.494], [5.332, 5.927, 16.019], [9.239, 3.614, 12.297], [2.904, 2.211, 15.392], [9.484, 1.74, 17.139], [2.685, 7.269, 17.466], [4.261, 7.304, 13.112], [8.133, 8.369, 14.487], [7.94, 8.489, 17.548], [5.854, 3.987, 11.858], [9.729, 6.708, 15.903], [7.106, -0.126, 14.103], [5.99, 3.495, 19.462], [7.569, 0.636, 12.093], [1.58, 0.291, 14.213], [3.64, 4.349, 15.502], [4.165, 3.362, 17.475]]}, "notes_on_the_results": {"known_limit": "Where our DFT code holds a lanthanide's 4f shell in the core, it uses pslibrary's PAW files with an added f projector. That projector was set by agreement with VASP, so a repeat in VASP isn't wholly independent. "}, "run_times": ["melt and quench of 2 cells with the learned potential PET-MAD, 64 runs (162 atoms): 2,286 to 7,151 s each on 4 vCPUs (AMD EPYC, Intel Xeon).", "r²SCAN relaxation in our DFT code, 127 runs (162 atoms): 120 to 1,140 s each on 16 vCPUs (AMD EPYC, Intel Xeon).", "HSE06 single point in our DFT code, 4 runs (162 atoms): 818 to 1,476 s each on 16 vCPUs (Intel Xeon)."]}